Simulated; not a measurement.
{"formula": "CaCuAuSi2", "space_group": "I-4m2", "property": "surface energy and work function", "of": {"face": "(0 0 1)", "termination": "half a plane of Ca, with Si at 1.16 Å beneath it as cut"}, "method": {"name": "r²SCAN on a slab", "program": "dft", "known_error": "In our r²SCAN tests, work functions were 0.2 eV too low on average and up to 0.7 (37 faces of 16 crystals), and five elements' mean surface energies within 21% of measurement; compounds' are untested."}, "notes": ["The surface stress is rough: in our test on one face of a metal, it went from 0.8 to 1.9 N/m with the mesh and the thickness.", "The cut leaves half of one plane on each side, and a face that ends in a whole plane can have very different values.", "The cut breaks 23.1 Ca–Si (3.16 Å), 11.6 Ca–Au (3.27 Å), 11.6 Ca–Cu (3.27 Å) and 5.8 Si–Si (2.33 Å) bonds per nm², for the two new faces together.", "The slab is bare and stoichiometric. A learned potential (PET-OMat) chose its cut and starting positions, from which r²SCAN relaxed it. A reconstruction may have been missed, and no other thickness was tried.", "The values leave out spin–orbit coupling."], "values": {"surface_energy_J_per_m2": 1.55, "work_function_eV": 2.7, "tensile_surface_stress_averaged_over_directions_N_per_m": 0.3, "outer_atoms_move_out_from_slab_middle_A": {"Ca": -0.27}}, "structure": {"cell": {"a": 4.159, "c": 10.086}, "sites": [["Ca", "2a", 0, 0, 0], ["Cu", "2c", 0, 0.5, 0.25], ["Au", "2d", 0, 0.5, 0.75], ["Si", "4e", 0, 0, 0.3846]], "relaxed_in": "r²SCAN", "starting_structure": "a calculated one from the Open Quantum Materials Database", "slab": {"atoms": 30, "thickness_A": 15.1, "surface_cell": {"a": 5.88, "b": 5.88, "gamma": 90.0}}}, "ground_state": {"method": "r²SCAN", "program": "dft", "energy_above_hull_meV_per_atom": 1, "magnetic_order": "none"}, "notes_on_the_results": {"notes": ["Another cut of this face gives 1.47 J/m², as the mean of its two sides.", "Another cut of this face gives 1.52 J/m², as the mean of its two sides."]}, "run_times": {"this_property": ["The learned potential PET-OMat, first guess at the structure, which DFT may not use (5 atoms): 8 s on 4 vCPUs (AMD EPYC).", "The learned potential PET-OMat, screening and relaxations of candidate slabs, 3 runs (at most 112 atoms): from 41 s (1 face) to 3.1 min (12 faces) on 16 vCPUs (AMD EPYC), summing to 4.8 min.", "r²SCAN relaxation in a fixed cell, 6 runs (cell with vacuum): from 56 s (30 atoms, 49 k-points, 5 steps) to 3.1 min (40 atoms, 35 k-points, 5 steps) on 16 vCPUs (Intel Xeon), summing to 9.3 min.", "r²SCAN single point, 9 runs: from 46 s (10 atoms, 1,183 k-points) to 2.7 min (10 atoms, 1,190 k-points) on 16 vCPUs (Intel Xeon), summing to 14 min.", "r²SCAN single point, 2 runs (5 atoms): 2.0 min (2,873 k-points) and 3.5 min (2,600 k-points) on 4 vCPUs (Intel Xeon).", "Together these used 7.7 vCPU-hours.", "These runs were for 6 cuts of its faces together."]}}